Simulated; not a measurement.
{"formula": "CePa3Se8", "space_group": "R-3m", "property": "Bader charges", "method": {"name": "r²SCAN+rVV10, with Bader's analysis of the density", "program": "our DFT code", "known_error": "In our tests on over 100 crystals, our DFT code's and VASP's mean charges of an element differed by 0.01 e in the median, and by about 0.3 e at most, in perchlorates, where our DFT code's match a calculation with all the electrons."}, "notes": ["Sites are numbered by element in the order of the structure's list, and are given only where an element's atoms differ by 0.05 e or more.", "A Bader charge is not an oxidation state: in a salt it's usually smaller, and in an alloy it also counts how the atoms share the space.", "Our own script averages the atoms' charges, and gives any maximum of the density on a bond between two like atoms of a non-metal or metalloid to those atoms.", "Electrons between the atoms, as in an electride, count as an atom's unless the density has a maximum there.", "The values leave out spin–orbit coupling.", "The remaining notes are on the crystal's structure and ground state.", "Few compounds of Pa have been made, so a missing competing phase is likelier than usual.", "r²SCAN leaves the 4f electron of trivalent Ce at the Fermi level, which can make an insulator a metal. A partly filled 4f shell has several states in r²SCAN, and a calculation can end in one that is up to 0.1 eV per atom above the lowest.", "A partly filled 5f shell has several states in r²SCAN, and a calculation can end in one that is up to 0.1 eV per atom above the lowest, with another gap and another ranking of the magnetic orders.", "r²SCAN puts the filled 5f levels of protactinium too high and the empty ones too low, which can close a gap, and then makes its magnetic order unreliable.", "r²SCAN+rVV10 can give a metal moments that are too large, or that the real one lacks, and can choose the wrong order."], "caution": "The crystal's structure or ground state is in some doubt; see the notes after the results.", "structure": {"cell": {"a": 4.87, "c": 47.203}, "sites": [["Ce", "3a", 0, 0, 0], ["Pa", "3b", 0, 0, 0.5], ["Pa", "6c", 0, 0, 0.2497], ["Se", "6c", 0, 0, 0.0665], ["Se", "6c", 0, 0, 0.1871], ["Se", "6c", 0, 0, 0.3094], ["Se", "6c", 0, 0, 0.4376]], "relaxed_in": "r²SCAN+rVV10", "starting_structure": "a calculated one, made by putting other elements into a structure from the Materials Project or the Crystallography Open Database and relaxing it with the learned potential PET-OMat"}, "values": {"mean_charges_e": {"Ce": 1.84, "Pa": 2.14, "Se": -1.03}, "charges_of_unlike_sites_e": {"Se1": -1.0, "Se2": -1.04, "Se3": -1.08, "Se4": -1.01}, "mean_basin_volumes_Å3": {"Ce": 20.7, "Pa": 20.5, "Se": 30.1}}, "ground_state": {"method": "r²SCAN+rVV10", "program": "our DFT code", "energy_above_hull_meV_per_atom": 46, "magnetic_order": "ferromagnetic"}, "notes_on_the_results": {"notes": ["The remaining notes are on the crystal's structure and ground state.", "The ground state's moments on protactinium are the spins alone, without the orbital moments that spin–orbit coupling brings. The real moments on protactinium, and their order, may be quite different, or they may vanish.", "A distortion to a lower symmetry strains the crystal by up to 0.4% and shifts atoms by up to 0.01 Å, which is averaged out in the structure that is given.", "Spin–orbit coupling takes the ground state's density of states at the Fermi level from 0.46 to 0.74 per eV per atom. So large a change may come from a sharp peak, and is then unreliable."]}, "run_times": {"this_property": ["Our DFT code, r²SCAN+rVV10 single point with Bader charges (12 atoms, 300 k-points, spin-polarised): 35 min on 16 vCPUs (Intel Xeon)."]}}